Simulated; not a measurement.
{"formula": "YMnCoB2", "space_group": "I-4m2", "property": "Bader charges", "method": {"name": "r²SCAN, with Bader's analysis of the density", "program": "our DFT code", "known_error": "In our tests on over 100 crystals, our DFT code's and VASP's mean charges of an element differed by 0.01 e in the median, and by about 0.3 e at most, in perchlorates, where our DFT code's match a calculation with all the electrons."}, "notes": ["A Bader charge is not an oxidation state: in a salt it's usually smaller, and in an alloy it also counts how the atoms share the space.", "Our own script averages the atoms' charges, and gives any maximum of the density on a bond between two like atoms of a non-metal or metalloid to those atoms.", "Electrons between the atoms, as in an electride, count as an atom's unless the density has a maximum there.", "The remaining notes are on the crystal's structure and ground state.", "r²SCAN puts the magnetic metals Cr, Fe and Co too low in energy beside many of their compounds, so one that has been made can seem unstable, most of all where that element is among its competing phases.", "r²SCAN can give a metal moments that are too large, or that the real one lacks, and can choose the wrong order."], "values": {"mean_charges_e": {"Y": 1.76, "Mn": 0.44, "Co": -0.24, "B": -0.98}, "mean_basin_volumes_Å3": {"Y": 13.8, "Mn": 10.6, "Co": 11.8, "B": 12.2}}, "structure": {"cell": {"a": 3.535, "c": 9.718}, "sites": [["Y", "2a", 0, 0, 0], ["Mn", "2c", 0, 0.5, 0.25], ["Co", "2d", 0, 0.5, 0.75], ["B", "4e", 0, 0, 0.3578]], "relaxed_in": "r²SCAN", "starting_structure": "a calculated one from the Alexandria database"}, "ground_state": {"method": "r²SCAN", "program": "our DFT code", "energy_above_hull_meV_per_atom": 61, "magnetic_order": "ferromagnetic"}, "run_times": {"this_property": ["Our DFT code, r²SCAN single point with Bader charges (5 atoms, 1,568 k-points, spin-polarised): 58 s on 4 vCPUs (AMD EPYC)."]}}